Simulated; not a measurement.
{"formula": "Cs3Li2PuBr9", "space_group": "P-3m1", "property": "relaxed structure and formation energy", "method": {"name": "r²SCAN+U (U = 1 eV on Pu)", "program": "dft", "known_error": "On 18 oxides and halides of Np and Pu in our tests, each left out of the fit of its elements' energies, it missed measured formation enthalpies by 0.04 eV per atom on average, but, partly against estimated enthalpies, it put some halides 0.05 to 0.27 too low."}, "notes": ["A learned potential took the relaxation's first steps, and DFT finished it. No distortion of lower symmetry was looked for, except any that an order of spins or orbitals brings, so the crystal may be unstable against one.", "The values with spin–orbit coupling rest on a further run, with no atom moved and the spins started along c. All the others leave it out.", "The hull is built from a list of measured and predicted phases of these elements, in the same method. Most of those were relaxed by a learned potential and then loosely by DFT, which in a few left the potential's cell as it was.", "The energies of the metals with a U, and of O₂, F₂ and Cl₂, each have a shift that is fitted to measured formation enthalpies.", "The density takes Pu's mass number as 244.", "A label such as Cs1 counts that element's sites, in the structure's order.", "The formation energy is relative to bcc Cs, bcc Li, Pu's fitted energy and solid Br₂.", "Our list of phases has no other structure of this formula, so none was compared.", "The moments on plutonium are the spins alone, without the orbital moment, which opposes the spin and is usually as large or larger. The real moments on plutonium, and their order, may be quite different, or they may vanish.", "Plutonium has no stable isotope, so this crystal is radioactive.", "Its gap is called direct or indirect in the zone of the magnetic cell, which is twice as large as the crystal's primitive cell and folds its bands.", "The formation energy isn't corrected for spin–orbit coupling.", "In our tests on NpO₂ and PuO₂, the gap in r²SCAN+U was 0.9 to 1.4 eV too narrow (against the measured gaps in McCleskey et al., J. Appl. Phys. 113, 013515, 2013).", "r²SCAN+U can choose the wrong magnetic order, or give one to a crystal that really has none."], "caution": "Some of these results are doubtful; see the notes after them.", "structure": {"cell": {"a": 7.837, "c": 9.867}, "sites": [["Cs", "1a", 0, 0, 0], ["Cs", "2d", "1/3", "2/3", 0.3044], ["Li", "2d", "1/3", "2/3", 0.8986], ["Pu", "1b", 0, 0, 0.5], ["Br", "3e", 0.5, 0, 0], ["Br", "6i", 0.1649, 0.8351, 0.6639]], "relaxed_in": "r²SCAN+U (U = 1 eV on Pu)", "before_relaxation": {"source": "a calculated one from the Alexandria database", "space_group": "P-3m1", "cell": {"a": 7.983, "c": 9.966}, "sites": [["Cs", "1a", 0, 0, 0], ["Cs", "2d", "1/3", "2/3", 0.3077], ["Li", "2d", "1/3", "2/3", 0.9052], ["Pu", "1b", 0, 0, 0.5], ["Br", "3e", 0.5, 0, 0], ["Br", "6i", 0.1637, 0.8363, 0.6593]]}}, "values": {"formation_energy_eV_per_atom": -1.858, "energy_above_hull_meV_per_atom": 18, "band_gap_eV": 0.7, "gap_is_direct": true, "least_direct_gap_eV": 0.7, "density_g_per_cm3": 4.35, "volume_Å3_per_atom": 34.99, "magnetic_order": "antiferromagnetic", "kind_of_order_is_decided_in_this_method": true, "net_moment_μB_per_formula_unit": 0.0, "band_gap_with_spin_orbit_eV": 0.87, "dimensions_of_bonding": 3, "is_polar": false, "nearest_neighbours_Å": {"Li–Br": 2.47, "Pu–Br": 2.76, "Cs–Br": 3.76}, "neighbours": {"Cs1": "12 Br (6 at 3.92 and 6 at 4.00 Å) [CsBr₁₂ cuboctahedron]", "Cs2": "12 Br (3 at 3.76, 6 at 3.93 and 3 at 4.22 Å) and 1 Li at 4.00 Å [CsBr₁₂ cuboctahedron]", "Li": "6 Br (3 at 2.47 and 3 at 3.25 Å) [LiBr₆ octahedron, uneven bonds, angles 75 to 105°]", "Pu": "6 Br at 2.76 Å [PuBr₆ octahedron]", "Br1": "2 Li at 2.47 Å (180° apart) and 4 Cs (2 at 3.76 and 2 at 3.92 Å)", "Br2": "1 Pu at 2.76 Å, 1 Li at 3.25 Å and 4 Cs (2 at 3.93, 1 at 4.00 and 1 at 4.22 Å)"}, "lowest_mixture_of_other_formulas": [{"formula": "Cs2PuBr6", "space_group": "Fm-3m", "share_of_atoms": 0.6, "formation_energy_eV_per_atom": -1.897, "structure_is_by_analogy": true}, {"formula": "CsLiBr2", "space_group": "P4/nmm", "share_of_atoms": 0.267, "formation_energy_eV_per_atom": -1.894, "structure_is_from": "the Materials Project"}, {"formula": "LiBr", "space_group": "P6_3mc", "share_of_atoms": 0.133, "formation_energy_eV_per_atom": -1.743, "structure_is_from": "the Materials Project"}], "energy_above_that_mixture_meV_per_atom": 18}, "notes_on_the_results": {"notes": ["Through its 6 Br, Li shares corners with 3 Li (Li–Br–Li 180°) and 3 Pu. Through its 6 Br, Pu shares corners with 6 Li. That count leaves out Cs.", "The LiBr in the mixture lies 7 meV per atom below its usual form, which is in space group Fm-3m (COD 9008664).", "The spins lie 7.8 Å or more apart and hardly couple, so they would be paramagnetic at all but the lowest temperatures.", "Occupations of the f shells' natural orbitals, out of 1 for each spin, with U = 1 eV on Pu: Pu, majority 0.99 × 4, 0.22 × 2, 0.13 and minority 0.11 × 2, 0.10, 0.03 × 3, 0.00. These 5f orbitals are found without spin–orbit coupling, which would mix them, so the real states are combinations of them.", "The electrons with a U may settle in several states, and this is the lowest that a search found in this cell."]}, "run_times": {"relaxation_and_ground_state": ["The learned potential PET-OMat, first guess at the structure, which DFT may not use (15 atoms): 10 s on 4 vCPUs (Intel Xeon).", "r²SCAN+U single point, 4 runs (15 atoms, spin-polarised): from 38 s (36 k-points, light settings) to 77 s (18 k-points) on 4 vCPUs (Intel Xeon), summing to 4.0 min.", "r²SCAN+U single point, 8 runs (spin-polarised): from 14 s (15 atoms, 100 k-points) to 3.0 min (30 atoms, 72 k-points) on 16 vCPUs, summing to 6.0 min.", "r²SCAN+U search for the lowest filling of the orbitals, 2 runs (spin-polarised, light settings): 58 s (30 atoms, 4 k-points) and 76 s (15 atoms, 9 k-points) on 4 vCPUs (Intel Xeon).", "r²SCAN+U relaxation, 2 runs (15 atoms, spin-polarised): 66 s (36 k-points, 3 steps) and 88 s (18 k-points, 7 steps) on 16 vCPUs (Intel Xeon).", "r²SCAN+U single point with band energies, 3 runs (30 atoms, spin-polarised): from 27 s (18 k-points, bands at 12 k-points) to 4.0 min (72 k-points, bands at 73 k-points) on 16 vCPUs, summing to 5.6 min.", "r²SCAN+U+SOC single point with band energies (30 atoms, 18 k-points, bands at 12 k-points): 19 min on 16 vCPUs (Intel Xeon).", "r²SCAN+U+SOC single point with band energies (30 atoms, 18 k-points, with a search for the band edges over many further k-points): 35 min on 32 vCPUs (AMD EPYC).", "Together these used 28 vCPU-hours."]}}